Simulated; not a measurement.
{"formula": "AgCuZnSnS4", "space_group": "I-42m", "property": "random alloy", "of": {"alloy": "(Ag1-xCux)2ZnSnS4", "x": 0.5}, "method": {"name": "r²SCAN on a special quasirandom cell of 120 atoms, at 0 K and without the entropy of mixing; the gap is HSE06's without spin–orbit coupling, self-consistent on one k-point, plus what a dense mesh adds in the end members, and with degenerate band edges averaged", "program": "The DFT code, and icet 4.0 for the arrangement", "known_error": "In our tests on 80 compounds of Cu or Ag, HSE06 missed the measured gap by 0.35 eV on average, and was usually too narrow; in 15 alloys, mostly of tetrahedral semiconductors, its bowing was 0.2 eV off on average."}, "notes": ["The distances are means over each shared site's 4 nearest atoms."], "structure": {"cell": {"a": 5.481, "c": 11.348}, "sites": [[{"Ag": 0.5, "Cu": 0.5}, "4d", 0, 0.5, 0.25], ["Zn", "2a", 0, 0, 0], ["Sn", "2b", 0, 0, 0.5], ["S", "8i", 0.2435, 0.2435, 0.124]], "relaxed_in": "r²SCAN", "starting_structure": "one between the relaxed Ag2ZnSnS4 and Cu2ZnSnS4, both begun in the structure of Ag2ZnSnS4, which is a calculated one from the Materials Project"}, "values": {"band_gap_eV": 1.13, "band_gap_with_spin_orbit_eV": null, "gap_type": "direct", "valence_top_at": "Γ", "conduction_bottom_at": "Γ", "bowing_at_this_x_eV": 0.49, "end_members_gaps_in_this_structure_eV": {"Ag2ZnSnS4": 1.34, "Cu2ZnSnS4": 1.16}, "mixing_energy_meV_per_atom": 9.4, "interaction_parameter_eV_per_shared_site": 0.15, "formation_energy_eV_per_atom": -0.516, "density_g_per_cm3": 4.71, "volume_Å3_per_atom": 21.31, "volume_above_vegards_law_percent": -0.2, "mean_nearest_neighbour_distances_Å": {"Ag–S": 2.52, "Cu–S": 2.31}}, "measured": ["Measured on undoped CuAgZnSnS4 (phase not stated): band gap 1.4 eV."], "ground_state": {"method": "r²SCAN", "program": "dft", "energy_above_hull_meV_per_atom": 22}, "notes_on_the_results": {"notes": ["The gap with spin–orbit coupling has no value, since an end member's gap in r²SCAN is too narrow for the coupling's change to be told. Taken as it stands, the coupling's change of −0.02 eV would give 1.11 eV.", "Among measured and predicted phases the hull is of Ag2ZnSnS4 (I-4), Cu3SnS4 (I-42m), ZnS (F-43m) and SnS (Pnma), and lies 13 meV per atom below the end members in this structure, from which the mixing energy is taken.", "The structure is the supercell's average, in Ag2ZnSnS4's symmetry, and the atoms lie up to 0.26 Å from its sites. A learned potential took the relaxation's first steps, and DFT finished it.", "The formation energy is relative to fcc Cu, fcc Ag, hcp Zn, grey Sn and orthorhombic S₈."]}, "run_times": {"this_property": ["r²SCAN single point, 4 runs (8 atoms): from 6 s (75 k-points, spin-polarised) to 11 s (200 k-points) on 4 vCPUs, summing to 32 s.", "r²SCAN relaxation (8 atoms, 147 k-points, 5 steps): 6 s on 16 vCPUs (AMD EPYC).", "r²SCAN single point with band energies, 2 runs (8 atoms, 147 k-points): 8 s (bands at 3 k-points) and 16 s (bands at 70 k-points) on 4 vCPUs.", "r²SCAN+SOC single point with band energies (8 atoms, 75 k-points, bands at 7 k-points): 20 s on 4 vCPUs (Intel Xeon 6975P-C).", "The learned potential PET-MAD, first guess at the structure, which DFT may not use (8 atoms): 11 s on 4 vCPUs (AMD EPYC).", "r²SCAN single point, 9 runs (8 atoms): from 7 s (75 k-points, light settings) to 37 s (120 k-points) on 4 vCPUs (Intel Xeon), summing to 2.7 min.", "r²SCAN relaxation, 3 runs (8 atoms): from 10 s (75 k-points, 2 steps) to 17 s (147 k-points, 4 steps) on 4 vCPUs (Intel Xeon), summing to 43 s.", "r²SCAN relaxation (120 atoms, 2×2×2 k-mesh, 4 steps): 2.7 min on 16 vCPUs (Intel Xeon).", "r²SCAN single point with band energies, 5 runs (8 atoms): from 10 s (147 k-points, bands at 3 k-points) to 27 s (147 k-points, bands at 90 k-points) on 4 vCPUs (Intel Xeon), summing to 69 s.", "r²SCAN single point with band energies (120 atoms, 1 k-point, bands at 1 k-point): 24 s on 16 vCPUs (AMD EPYC).", "The learned potential PET-MAD, relaxations of the shaken end members, with the choice of their supercell (120 atoms): 61 s on 4 vCPUs (AMD EPYC).", "HSE06 single point with band energies, 4 runs (8 atoms, bands at 2 k-points): from 18 s to 37 s (both of those: 15 k-points) on 16 vCPUs (Intel Xeon), summing to 1.8 min.", "icet and the learned potential PET-MAD, search for a special quasirandom structure, and its relaxation to start DFT from (120 atoms): 87 s on 4 vCPUs (AMD EPYC).", "r²SCAN+SOC single point with band energies, 2 runs (8 atoms, 15 k-points, bands at 2 k-points): 34 s each on 4 vCPUs (Intel Xeon).", "HSE06 single point with unfolded bands (120 atoms, 1 k-point, bands at 1 k-point): 28 min on 32 vCPUs (Intel Xeon).", "Together these used 17 vCPU-hours.", "Of these, the runs added for a random alloy's supercell (methods run: r²SCAN, a learned potential, HSE06, r²SCAN+SOC) used 17 vCPU-hours.", "A calculation may also rest on runs that weren't added for it.", "Its runs, timed or not, include those on its pure end members."]}}